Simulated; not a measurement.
{"formula": "Ba3InSe4Br", "space_group": "I4/mcm", "property": "phonon spectrum", "method": {"name": "harmonic phonons by finite displacements in r²SCAN+rVV10", "program": "The DFT code for the forces and phonopy 4.13 for the interpolation, with our own scripts for the force constants and sums", "known_error": "In our tests of r²SCAN on insulators without moments, the highest optical frequency at Γ, without any longitudinal shift, was typically 1.3% from the measured one (91 crystals) and the entropy at 298 K 1.2% (62), with nine in ten within about 6 and 4%, but one soft polar mode was 30% too low."}, "notes": ["The force constants are from frozen waves at 4 distinct wavevectors, on a superlattice that is at least 17 Å across.", "The LO–TO splitting is from Born charges and ε∞ found by perturbation theory with r²SCAN.", "The optical frequencies at Γ are without the shift of the longitudinal modes.", "The sums over the modes are given whether or not the crystal survives to each temperature, and leave out anharmonicity and thermal expansion.", "An instability between the calculated wavevectors could be missed, as could a weak one to a uniform strain.", "The Debye temperature is that of a Debye spectrum with the same mean frequency, and can lie far from the usual one, which rests on the sound waves.", "The dispersion's lines are in the reciprocal axes of the conventional cell, and run from Γ up to the wave that doubles the primitive cell. A point with * is interpolated, which is least sure for the lowest branches, and can make a real mode imaginary. At ζ = 0 the longitudinal modes have their shift for that direction.", "Wavevectors q are in the reciprocal axes of the conventional cell.", "The remaining notes are on the crystal's structure and ground state.", "The gap in r²SCAN+rVV10 is typically 20 to 30% too narrow, by our tests."], "structure": {"cell": {"a": 8.663, "c": 14.992}, "sites": [["Ba", "4a", 0, 0, 0.25], ["Ba", "8h", 0.1506, 0.6506, 0], ["In", "4b", 0, 0.5, 0.25], ["Se", "16l", 0.1614, 0.6614, 0.3578], ["Br", "4c", 0, 0, 0]], "relaxed_in": "r²SCAN+rVV10", "starting_structure": "a calculated one from the Open Quantum Materials Database"}, "values": {"has_imaginary_modes": false, "highest_frequency_cm-1": 257, "optical_frequencies_at_gamma_cm-1": [39, 41, 43, 46, 46, 50, 50, 53, 53, 60, 61, 61, 67, 70, 72, 72, 75, 75, 78, 80, 80, 81, 87, 87, 92, 92, 92, 95, 102, 102, 103, 103, 104, 117, 117, 117, 120, 122, 122, 129, 130, 130, 138, 215, 216, 221, 221, 226, 226, 237, 239], "highest_longitudinal_frequency_at_gamma_cm-1": 257, "frequencies_at_zone_boundary_cm-1": {"q = (0, 0, 1)": [15, 37, 37, 43, 43, 43, 55, 55, 56, 58, 59, 65, 65, 68, 68, 70, 70, 71, 71, 72, 72, 72, 73, 79, 86, 88, 88, 91, 91, 92, 94, 97, 101, 103, 103, 104, 114, 114, 115, 123, 124, 124, 124, 134, 134, 134, 219, 219, 220, 221, 230, 230, 235, 256], "q = (1/2, 1/2, 0)": [25, 35, 42, 44, 49, 49, 50, 50, 52, 56, 57, 58, 58, 61, 63, 66, 67, 68, 68, 72, 74, 78, 81, 81, 82, 85, 88, 91, 94, 94, 96, 98, 98, 102, 102, 111, 115, 119, 119, 121, 121, 125, 129, 129, 134, 140, 216, 218, 219, 220, 228, 232, 236, 246], "q = (1/2, 0, 1/2)": [32, 32, 40, 40, 43, 43, 52, 52, 56, 56, 59, 59, 62, 62, 68, 68, 70, 70, 72, 72, 75, 75, 79, 79, 82, 82, 87, 87, 89, 89, 95, 95, 102, 102, 106, 106, 119, 119, 120, 120, 125, 125, 132, 132, 135, 135, 216, 216, 220, 220, 232, 232, 242, 242]}, "dispersion_cm-1": {"(ζ, 0, 0)": {"ζ = 0": [0, 0, 0, 40, 41, 43, 46, 46, 50, 50, 53, 57, 60, 61, 63, 67, 70, 72, 72, 75, 75, 79, 80, 80, 81, 87, 92, 92, 92, 95, 100, 102, 102, 103, 104, 117, 117, 117, 119, 120, 122, 122, 129, 130, 138, 142, 215, 216, 221, 221, 226, 237, 239, 242], "ζ = 1/2*": [32, 35, 35, 36, 46, 50, 50, 53, 55, 57, 57, 59, 59, 61, 64, 68, 71, 71, 72, 73, 73, 77, 77, 77, 83, 84, 85, 87, 88, 92, 94, 94, 103, 105, 105, 107, 117, 119, 119, 120, 122, 128, 129, 132, 135, 136, 216, 218, 219, 221, 230, 236, 236, 245], "ζ = 1": [15, 37, 37, 43, 43, 43, 55, 55, 56, 58, 59, 65, 65, 68, 68, 70, 70, 71, 71, 72, 72, 72, 73, 79, 86, 88, 88, 91, 91, 92, 94, 97, 101, 103, 103, 104, 114, 114, 115, 123, 124, 124, 124, 134, 134, 134, 219, 219, 220, 221, 230, 230, 235, 256]}, "(ζ, ζ, 0)": {"ζ = 0": [0, 0, 0, 40, 41, 43, 46, 46, 50, 50, 53, 57, 60, 61, 63, 67, 70, 72, 72, 75, 75, 79, 80, 80, 81, 87, 92, 92, 92, 95, 100, 102, 102, 103, 104, 117, 117, 117, 119, 120, 122, 122, 129, 130, 138, 142, 215, 216, 221, 221, 226, 237, 239, 242], "ζ = 1/4*": [23, 28, 32, 37, 43, 45, 50, 51, 53, 53, 59, 60, 62, 63, 64, 64, 67, 68, 72, 72, 75, 77, 78, 79, 83, 84, 86, 90, 90, 90, 93, 98, 101, 108, 111, 114, 118, 118, 118, 123, 124, 125, 126, 130, 131, 144, 215, 217, 220, 221, 227, 236, 237, 244], "ζ = 1/2": [25, 35, 42, 44, 49, 49, 50, 50, 52, 56, 57, 58, 58, 61, 63, 66, 67, 68, 68, 72, 74, 78, 81, 81, 82, 85, 88, 91, 94, 94, 96, 98, 98, 102, 102, 111, 115, 119, 119, 121, 121, 125, 129, 129, 134, 140, 216, 218, 219, 220, 228, 232, 236, 246]}, "(0, 0, ζ)": {"ζ = 0": [0, 0, 0, 41, 43, 46, 46, 50, 50, 50, 53, 53, 60, 61, 61, 67, 70, 72, 72, 75, 75, 79, 80, 80, 81, 87, 87, 92, 92, 95, 102, 102, 103, 103, 104, 116, 117, 117, 117, 120, 122, 122, 130, 130, 138, 141, 215, 216, 221, 221, 226, 226, 239, 257], "ζ = 1/2*": [23, 23, 29, 38, 43, 46, 46, 53, 53, 54, 56, 56, 59, 63, 63, 70, 71, 72, 72, 75, 77, 77, 79, 80, 82, 82, 85, 91, 91, 96, 99, 100, 102, 103, 103, 112, 115, 115, 116, 120, 124, 124, 132, 132, 132, 138, 218, 218, 219, 219, 228, 228, 237, 257], "ζ = 1": [15, 37, 37, 43, 43, 43, 55, 55, 56, 58, 59, 65, 65, 68, 68, 70, 70, 71, 71, 72, 72, 72, 73, 79, 86, 88, 88, 91, 91, 92, 94, 97, 101, 103, 103, 104, 114, 114, 115, 123, 124, 124, 124, 134, 134, 134, 219, 219, 220, 221, 230, 230, 235, 256]}}, "density_of_states": {"bin_width_cm-1": 20, "percent_of_modes": [0, 6, 16, 21, 17, 12, 13, 0, 0, 0, 6, 7, 2]}, "mean_frequency_cm-1": 104, "mean_frequency_by_element_cm-1": {"Ba": 78, "In": 136, "Se": 118, "Br": 94}, "debye_temperature_of_the_mean_frequency_K": 199, "widest_gap_cm-1": 71, "branch_groups": [{"branches": 46, "range_cm-1": [0, 144], "kinetic_energy_percent": {"Se": 40, "Ba": 39, "Br": 13}}, {"branches": 8, "range_cm-1": [215, 257], "kinetic_energy_percent": {"Se": 72, "In": 26}}], "zero_point_energy_meV_per_atom": 19.3, "vibrational_free_energy_meV_per_atom": {"50 K": 18, "100 K": 10, "200 K": -21, "298 K": -63, "600 K": -238, "1000 K": -529}, "vibrational_entropy_J_per_K_mol_atoms": {"50 K": 9.2, "100 K": 21.2, "200 K": 36.6, "298 K": 46.1, "600 K": 63.3, "1000 K": 76.0}, "isochoric_heat_capacity_J_per_K_mol_atoms": {"50 K": 13.8, "100 K": 20.3, "200 K": 23.5, "298 K": 24.3, "600 K": 24.8, "1000 K": 24.9}, "isochoric_specific_heat_at_298_K_J_per_g_K": 0.237, "mean_on_site_force_constant_N_per_m": {"Ba": 58, "In": 161, "Se": 84, "Br": 48}, "rms_displacement_along_one_axis_at_298_K_Å": {"Ba": 0.123, "In": 0.104, "Se": 0.126, "Br": 0.156}, "rms_displacement_along_one_axis_at_0_K_Å": {"Ba": 0.043, "In": 0.039, "Se": 0.049, "Br": 0.054}, "rms_displacement_by_axis_at_298_K_Å": {"Ba": {"c": 0.133, "perpendicular to c": 0.118}, "In": {"c": 0.088, "perpendicular to c": 0.11}, "Se": {"c": 0.109, "perpendicular to c": 0.134}, "Br": {"c": 0.224, "perpendicular to c": 0.106}}}, "ground_state": {"method": "r²SCAN+rVV10", "program": "dft", "energy_above_hull_meV_per_atom": 0, "magnetic_order": "none"}, "notes_on_the_results": {"notes": ["The zone's boundary is listed only where a wave doubles the cell. The softest mode there has 56% of its kinetic energy on Br and 37% on Se. Br moves furthest."]}, "run_times": {"this_property": ["r²SCAN+rVV10 single point (18 atoms, 4×4×4 k-mesh): 22 s on 4 vCPUs (AMD EPYC).", "r²SCAN+rVV10 single point, 41 runs: from 21 s (18 atoms, 4×4×4 k-mesh) to 62 s (36 atoms, 32 k-points) on 16 vCPUs (AMD EPYC), summing to 28 min.", "r²SCAN DFPT permittivity and Born charges with their ground state (18 atoms, 32 k-points, further k-points of its own for the field's response): 26 s on 16 vCPUs (AMD EPYC).", "phonopy, phonon spectrum and thermal properties from given force constants (18 atoms): 5 s on 4 vCPUs (AMD EPYC).", "phonopy, phonon density of states from given force constants (18 atoms): 3 s on 4 vCPUs (AMD EPYC).", "phonopy, phonon dispersion from given force constants (18 atoms): 2 s on 4 vCPUs (AMD EPYC).", "Together these used 7.7 vCPU-hours."]}}